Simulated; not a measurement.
{"formula": "La4PdAg", "space_group": "P4/mcc", "property": "magnetic moments under pressure", "method": {"name": "r²SCAN, from cells of slightly less and more volume with the shape and atoms relaxed, at 0 K", "program": "dft", "known_error": "In our tests of r²SCAN on three strongly magnetic metals, the net moment's fall with pressure was within 12% of the measured one in two of them, but three times too small in YFe₂, and in 29 crystals whose d ln m/d ln V was 1 or more, another meta-GGA found no magnetic order in half, and typically differed by a factor of two in the rest."}, "caution": "The crystal's structure or ground state is in some doubt; see the notes after the results.", "values": {"log_moment_slope_with_log_volume": 1.54, "hydrostatic_bulk_modulus_GPa": 41.7}, "structure": {"cell": {"a": 7.481, "c": 6.554}, "sites": [["La", "8m", 0.1665, 0.318, 0], ["Pd", "2a", 0, 0, 0.25], ["Ag", "2c", 0.5, 0.5, 0.25]], "relaxed_in": "r²SCAN", "starting_structure": "a calculated one from the Alexandria database"}, "ground_state": {"method": "r²SCAN", "program": "dft", "energy_above_hull_meV_per_atom": 40, "magnetic_order": "antiferromagnetic"}, "notes_on_the_results": {"notes": ["With 2% less and more volume (steps of 0.02 in ln V), and the shape and atoms relaxed, in the same magnetic order, the pressure changes by +0.86 and −0.81 GPa, which is a bulk modulus of 41.7 GPa. Each 1% of volume changes a by 0.22% and c by 0.56%.", "The integral of the spin density's size, which is 0.37 μB per atom, changes by −3.78% when squeezed and by +2.37% when stretched, so d ln m/d ln V is 1.54.", "The remaining notes are on the crystal's structure and ground state.", "DFT often gives a metal weak moments that the real one lacks, so this one's may not be real."]}, "run_times": {"this_property": ["r²SCAN relaxation in a fixed cell, 5 runs (12 atoms, 250 k-points, spin-polarised): from 79 s (2 steps) to 2.4 min (3 steps) on 16 vCPUs, summing to 8.2 min."]}}